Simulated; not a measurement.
{"formula": "C14H9F3N3", "space_group": "P-1", "property": "electric field gradients and quadrupole couplings", "method": {"name": "r²SCAN+rVV10", "program": "dft", "known_error": "In our tests on 74 crystals, none a known magnet or with a U, 83 quadrupole couplings lay typically 10% from the measured ones, but small ones can be far off, and in four salts with nearly degenerate d orbitals Fe's Mössbauer splittings were mostly 1.6 to 3 times too large."}, "notes": ["The gradients are for atoms at rest. Vzz is the tensor's principal value of largest size. A coupling is the size of eQVzz/h, for the isotope's tabulated quadrupole moment Q (Stone, IAEA, INDC(NDS)-0833, 2021). A site's number counts its element's sites in the structure's order.", "The gradients are those of the magnetic state, whose order, uneven filling of the orbitals or slight distortion can give a site a gradient or an asymmetry that the structure's symmetry forbids. Where it makes a site's atoms differ, the largest is given. An NQR line leaves out the hyperfine field of that order, which would split it.", "Our tests had no ²H, and no ¹⁴N in a molecule. Where water or a CH₃, NH₃ or NH₄ group turns, a measured coupling is an average, and can be far smaller.", "The remaining notes are on the crystal's structure and ground state.", "r²SCAN+rVV10 can choose the wrong magnetic order, or give one to a crystal that really has none."], "caution": "Some of these results are doubtful; see the notes after them.", "values": {"sites": {"C1": {"Vzz_1e21_V_per_m2": 3.12, "asymmetry": 0.06}, "C2": {"Vzz_1e21_V_per_m2": 3.12, "asymmetry": 0.06}, "C3": {"Vzz_1e21_V_per_m2": 3.1, "asymmetry": 0.09}, "C4": {"Vzz_1e21_V_per_m2": 2.89, "asymmetry": 0.23}, "C5": {"Vzz_1e21_V_per_m2": 3.2, "asymmetry": 0.04}, "C6": {"Vzz_1e21_V_per_m2": 2.83, "asymmetry": 0.26}, "C7": {"Vzz_1e21_V_per_m2": 2.64, "asymmetry": 0.33}, "C8": {"Vzz_1e21_V_per_m2": -2.97, "asymmetry": 0.5}, "C9": {"Vzz_1e21_V_per_m2": 3.32, "asymmetry": 0.08}, "C10": {"Vzz_1e21_V_per_m2": -2.25, "asymmetry": 0.93}, "C11": {"Vzz_1e21_V_per_m2": -3.98, "asymmetry": 0.02}, "C12": {"Vzz_1e21_V_per_m2": 2.21, "asymmetry": 0.49}, "C13": {"Vzz_1e21_V_per_m2": 1.58, "asymmetry": 0.32}, "C14": {"Vzz_1e21_V_per_m2": -2.89, "asymmetry": 0.08}, "H1": {"Vzz_1e21_V_per_m2": 2.85, "asymmetry": 0.06, "isotope": "2H", "quadrupole_coupling_size_MHz": 0.197, "highest_NQR_line_MHz": 0.151}, "H2": {"Vzz_1e21_V_per_m2": 2.88, "asymmetry": 0.05, "isotope": "2H", "quadrupole_coupling_size_MHz": 0.199, "highest_NQR_line_MHz": 0.152}, "H3": {"Vzz_1e21_V_per_m2": 2.88, "asymmetry": 0.06, "isotope": "2H", "quadrupole_coupling_size_MHz": 0.199, "highest_NQR_line_MHz": 0.152}, "H4": {"Vzz_1e21_V_per_m2": 2.89, "asymmetry": 0.06, "isotope": "2H", "quadrupole_coupling_size_MHz": 0.2, "highest_NQR_line_MHz": 0.153}, "H5": {"Vzz_1e21_V_per_m2": 2.85, "asymmetry": 0.06, "isotope": "2H", "quadrupole_coupling_size_MHz": 0.197, "highest_NQR_line_MHz": 0.151}, "H6": {"Vzz_1e21_V_per_m2": 2.9, "asymmetry": 0.05, "isotope": "2H", "quadrupole_coupling_size_MHz": 0.2, "highest_NQR_line_MHz": 0.153}, "H7": {"Vzz_1e21_V_per_m2": 2.75, "asymmetry": 0.07, "isotope": "2H", "quadrupole_coupling_size_MHz": 0.19, "highest_NQR_line_MHz": 0.146}, "H8": {"Vzz_1e21_V_per_m2": 2.87, "asymmetry": 0.06, "isotope": "2H", "quadrupole_coupling_size_MHz": 0.198, "highest_NQR_line_MHz": 0.152}, "H9": {"Vzz_1e21_V_per_m2": 2.89, "asymmetry": 0.07, "isotope": "2H", "quadrupole_coupling_size_MHz": 0.199, "highest_NQR_line_MHz": 0.153}, "N1": {"Vzz_1e21_V_per_m2": -8.98, "asymmetry": 0.84, "Vzz_axis": "at 41° to its shortest bond (to C)", "isotope": "14N", "quadrupole_coupling_size_MHz": 4.44, "highest_NQR_line_MHz": 4.26}, "N2": {"Vzz_1e21_V_per_m2": -7.97, "asymmetry": 0.45, "Vzz_axis": "at 89° to its shortest bond (to N)", "isotope": "14N", "quadrupole_coupling_size_MHz": 3.94, "highest_NQR_line_MHz": 3.4}, "N3": {"Vzz_1e21_V_per_m2": -7.73, "asymmetry": 0.15, "Vzz_axis": "at 56° to its shortest bond (to C)", "isotope": "14N", "quadrupole_coupling_size_MHz": 3.82, "highest_NQR_line_MHz": 3.01}, "F1": {"Vzz_1e21_V_per_m2": 27.5, "asymmetry": 0.04}, "F2": {"Vzz_1e21_V_per_m2": 27.1, "asymmetry": 0.02}, "F3": {"Vzz_1e21_V_per_m2": 27.6, "asymmetry": 0.06}}}, "structure": {"cell": {"a": 8.222, "b": 8.344, "c": 9.46, "alpha": 81.01, "beta": 66.12, "gamma": 86.6}, "sites": [["C", "2i", -0.0033, 0.2483, 0.4443], ["C", "2i", 0.0349, 0.5158, 0.7257], ["C", "2i", 0.0929, 0.6099, 0.5791], ["C", "2i", 0.1131, 0.4376, 0.1511], ["C", "2i", 0.1385, 0.8337, 0.9521], ["C", "2i", 0.1459, 0.2007, 0.3225], ["C", "2i", 0.1727, 0.8568, 0.079], ["C", "2i", 0.2033, 0.2972, 0.1767], ["C", "2i", 0.2736, 0.7804, 0.8222], ["C", "2i", 0.3418, 0.8268, 0.0789], ["C", "2i", 0.4371, 0.2014, 0.6522], ["C", "2i", 0.4432, 0.7505, 0.8178], ["C", "2i", 0.4684, 0.2, 0.8], ["C", "2i", 0.479, 0.7753, 0.945], ["H", "2i", 0.0058, 0.8535, 0.9554], ["H", "2i", 0.0523, 0.826, 0.4421], ["H", "2i", 0.1046, 0.4061, 0.7454], ["H", "2i", 0.0694, 0.8956, 0.1822], ["H", "2i", 0.1595, 0.5086, 0.0359], ["H", "2i", 0.2083, 0.5735, 0.483], ["H", "2i", 0.2162, 0.0897, 0.3381], ["H", "2i", 0.2463, 0.7616, 0.7234], ["H", "2i", 0.4537, 0.2916, 0.2833], ["N", "2i", 0.3295, 0.2477, 0.9168], ["N", "2i", 0.355, 0.251, 0.0494], ["N", "2i", 0.371, 0.843, 0.2089], ["F", "2i", 0.2755, 0.1448, 0.6807], ["F", "2i", 0.4478, 0.3544, 0.5762], ["F", "2i", 0.4413, 0.8864, 0.4461]], "relaxed_in": "r²SCAN+rVV10", "starting_structure": "a measured one from the Crystallography Open Database"}, "ground_state": {"method": "r²SCAN+rVV10", "program": "dft", "energy_above_hull_meV_per_atom": 354, "magnetic_order": "antiferromagnetic", "kind_of_order_is_decided_in_this_method": false}, "notes_on_the_results": {"notes": ["By Löwdin's projections, N1's p orbital along the axis of Vzz holds 1.55 electrons, and the two across it 1.12 each on average; N2's p orbital along the axis of Vzz holds 1.48 electrons, and the two across it 1.13 each on average; N3's p orbital along the axis of Vzz holds 1.58 electrons, and the two across it 1.17 each on average. These counts move charge from anions to cations, so they compare only between sites with like neighbours, and to about 0.03 electron. In our tests such counts followed large changes of a gradient, but not always those of about 10%.", "Where the asymmetry is near 1, Vzz's sign and axis say little.", "The remaining notes are on the crystal's structure and ground state.", "The magnetic order is undecided, since the lowest states are too close to rank with confidence.", "The gap depends on the order: in r²SCAN+rVV10 and on the same k-points, another state, with a net moment of 1.0 μB per formula unit, has a gap that is 0.08 eV narrower.", "Where a spin is spread over several atoms, as here, the gap in r²SCAN+rVV10 was typically about half of HSE06's in our tests."]}, "run_times": {"this_property": ["r²SCAN+rVV10 single point with electric field gradients (116 atoms, 48 k-points, spin-polarised): 2.2 min on 16 vCPUs (AMD EPYC).", "r²SCAN+rVV10 single point (116 atoms, 48 k-points, spin-polarised): 4.3 min on 16 vCPUs (Intel Xeon).", "Together these used 1.7 vCPU-hours."]}}